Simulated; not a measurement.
{"property": "XPS core-level shifts at a defect", "host": "bixbyite In₂O₃", "formula": "In2O3", "space_group": "Ia-3", "defect": "Se on a site of O", "symbol": "Se_O(+2)", "charge": 2, "series": ["Core-level shifts of Se in bixbyite In₂O₃", "Core-level shifts of the host's atoms around a guest on a site of O in bixbyite In₂O₃"], "method": "Every value is calculated by DFT, and not measured, in the plane-wave PAW program VASP 6.6.1. The cell has 160 sites, on a lattice from r²SCAN in our DFT code, with one mean-value k-point, a cutoff of 410 eV and the PAW files In_d, O and Se_GW. The start is the lowest state of this charge in an earlier search of many sites, shapes and spins, in r²SCAN and HSE06. Its relaxation is in the meta-GGA r²SCAN, as a closed shell. That state's bonds, charges and core levels are used to choose at most three atoms, within 5.5 Å of the defect. On that structure, r²SCAN, the screened hybrid HSE06 and the GGA PBEsol give each one's binding energy as the difference of two total energies (ΔSCF), without and with a whole core hole. Its electron leaves the cell, the valence electrons relax, and the atoms and the other core electrons are held. The hole has no spin, and there is no spin–orbit coupling. Such an energy holds a constant of the PAW file, so only its shift is given, from a reference in the same supercell. Our own code aligns each cell with the perfect one by its far atoms' core levels, and takes out the potential of a charged defect's images, as Kumagai and Oba's point charges (Phys. Rev. B 89, 195205) in the crystal's calculated static permittivity. Bader charges are from critic2, with the smooth valence density summed in the whole density's basins, so they can differ from all-electron ones. The warm-ups start from neutral atoms' density, which in a charged cell draws a harmless warning from VASP's mixer (BRMIX).", "definitions": "A positive shift is to a higher binding energy. It's that between two peaks of one sample, with one Fermi level, in the limit of few defects. A defect that moves the Fermi level also moves all the peaks together, which isn't counted. A charged defect's own potential is counted, with no screening by free carriers or by a nearby defect of the other sign. The initial-state part is from the Kohn–Sham core level in the ground state, and the screening part is the rest, which is negative where the electrons screen the hole better than at the reference. The final state is the one that an SCF with a closed shell reached, and there are no satellites, widths or intensities. Few atoms lie beside a dilute defect, so a shift doesn't show that its peak could be seen. A small v is a vacancy.", "lab_check": "This method missed its lab check, whose mark was a mean miss of 25%. On 36 shifts of a host's atom with one or two known bonds changed, r²SCAN's mean miss was 0.63 eV, or 56% of the measured shifts' mean size (59% in HSE06 and 52% in PBEsol). Of the 34 that were measured at 0.3 eV or more, it gave 33 the right sign and 1 almost no shift, but it gave the smaller shift of Si–H in silicon the wrong sign. All are lines of O, C, Si, Ge or As, so no metal's line was checked, and none was measured at a lone defect in a bulk crystal. They are of the same bond at a surface, at an interface or in a film, where its strain, screening and charge differ. Our shift was too large in 13 of the 14 where our defect was charged (mostly O–H), and too small in 15 of the 22 where it was neutral. On 6 shifts between two forms of a guest, mostly in heavily doped or implanted samples, r²SCAN's mean miss was 2.55 eV (89%), with every sign right. Most of that miss is from two shifts in SiO₂ between forms of opposite charge, which it made about 2.5 times too large.", "known_error": "In our tests in r²SCAN, a cell about twice as large moved 35 shifts at 16 charged defects by a mean 0.02 eV (1.5% of their mean size) and at most 0.08, and 12 shifts at 6 neutral ones by a mean 0.04 eV (6%) and at most 0.15, at a deep defect in silicon. A cutoff of 600 eV with harder PAW files for the light elements moved 20 shifts by a mean 0.01 eV (0.7%). Like atoms' core levels in the perfect cells differ by up to 0.04 eV, and mostly by under 0.01, so a shift of under 0.1 eV means little. Searching 47 defects again, with three times the random moves, found a state that was over 0.1 eV lower at 5 of their 154 stable charges (3%), all in oxides.", "lines": [{"line": "Se 3d", "atom": "Se1", "which": "the defect's own Se", "neighbours_in_r²SCAN": "1 O at 1.84 Å and 3 In at 2.45 to 2.69 Å", "Bader_charge_in_r²SCAN_e": -0.06, "against": "the line of Se_O(0) in the same crystal", "shift_eV": {"r²SCAN": 2.52, "HSE06": 2.66, "PBEsol": 2.27}, "agreement_between_methods": "The three methods agree on the sign. They span 0.39 eV, or 16% of their mean size.", "parts_in_r²SCAN_eV": {"initial_state": 2.46, "screening": 0.06}, "alignment_and_images_included_in_r²SCAN_eV": 0.57, "reference_sites_in_r²SCAN": [{"neighbours": "4 In at 2.41 to 2.57 Å and 4 O at 2.81 to 3.07 Å", "Bader_charge_e": -0.79}]}, {"line": "In 3d", "atom": "In3", "which": "the In whose bonds the defect changes most, or one of several such, which is on or near a site of its own, 2.4 Å from the nearest part of the defect", "neighbours_in_r²SCAN": "4 O at 2.06 to 2.14 Å and 1 Se at 2.45 Å", "Bader_charge_in_r²SCAN_e": 1.75, "against": "the line of In on the same kind of site in the perfect crystal", "shift_eV": {"r²SCAN": 1.02, "HSE06": 1.05, "PBEsol": 0.97}, "shift_from_the_mean_line_of_all_its_sites_eV": {"r²SCAN": 1.03, "HSE06": 1.07, "PBEsol": 0.98}, "agreement_between_methods": "The three methods agree on the sign. They span 0.08 eV, or 8% of their mean size.", "parts_in_r²SCAN_eV": {"initial_state": 1.27, "screening": -0.25}, "alignment_and_images_included_in_r²SCAN_eV": 0.64, "reference_sites_in_r²SCAN": [{"share": 0.25, "neighbours": "6 O at 2.18 Å", "Bader_charge_e": 1.94, "shift_from_the_mean_eV": -0.04}, {"is_this_atom's": true, "share": 0.75, "neighbours": "6 O at 2.13 to 2.23 Å", "Bader_charge_e": 1.93, "shift_from_the_mean_eV": 0.01}]}, {"line": "O 1s", "atom": "O2", "which": "the O whose bonds the defect changes most, or one of several such, which is on or near a site of its own, 1.8 Å from the nearest part of the defect", "neighbours_in_r²SCAN": "1 Se at 1.84 Å and 2 In at 2.26 Å", "Bader_charge_in_r²SCAN_e": -1.11, "against": "the line of O in the perfect crystal", "shift_eV": {"r²SCAN": 2.17, "HSE06": 2.26, "PBEsol": 1.97}, "agreement_between_methods": "The three methods agree on the sign. They span 0.29 eV, or 14% of their mean size.", "parts_in_r²SCAN_eV": {"initial_state": 2.32, "screening": -0.15}, "alignment_and_images_included_in_r²SCAN_eV": 0.65, "reference_sites_in_r²SCAN": [{"neighbours": "4 In at 2.13 to 2.23 Å", "Bader_charge_e": -1.29}]}], "structure_in_r²SCAN": {"shape": "One Se lies 0.93 Å from a 4-fold site of O, with 1 O at 1.84 Å and 3 In at 2.45 to 2.69 Å.", "largest_force_eV_per_Å": 0.03, "triplet_above_the_closed_shell_at_this_structure_and_k_point_eV": 2.07, "nearest_and_most_shifted_atoms": {"columns": "atom, x, y and z (Å from the defect's middle), Bader charge (e), and initial-state shift (eV; In 3d, O 1s and Se 3d) from its own site in the perfect crystal, or for one of the defect's own atoms from its reference", "rows": ["Se1 0.000 0.000 0.000 -0.06 +2.46", "O2 -1.289 -1.307 0.071 -1.11 +2.32", "In3 -0.440 -0.344 -2.380 +1.75 +1.27", "In4 2.266 -0.162 1.421 +1.86 +0.90", "In5 -0.499 2.274 1.343 +1.85 +0.98", "O6 1.002 -1.619 2.303 -1.28 +0.62", "O7 0.925 1.192 2.620 -1.27 +0.77", "O8 -1.898 0.862 2.284 -1.28 +0.60", "In9 1.829 2.272 -1.431 +1.87 +1.10", "In10 -0.439 -2.974 1.331 +1.94 +0.78", "O11 3.102 1.149 -0.186 -1.26 +1.03", "O12 1.094 0.940 -3.013 -1.27 +1.09", "In13 -3.051 -0.647 1.327 +1.94 +0.70", "O14 0.918 -1.984 -2.595 -1.27 +0.76", "O15 -1.811 1.287 -2.601 -1.27 +0.76", "O16 0.966 3.388 0.208 -1.27 +0.97", "O17 -1.958 -1.610 -2.956 -1.26 +1.16"]}, "references": {"Se_O(0)": "One Se lies 0.30 Å from a 4-fold site of O, with 4 In at 2.41 to 2.57 Å and 4 O at 2.81 to 3.07 Å."}, "primitive_cell_Å": ["5.0785 5.0785 5.0785", "5.0785 -5.0785 -5.0785", "-5.0785 5.0785 -5.0785"], "supercell_matrix": [[-1, 1, 0], [-1, -1, -2], [-1, -2, -1]], "nearest_image_Å": 14.4}, "run_times": ["r²SCAN relaxation in VASP, with core levels and a triplet's single point, 2 runs (160 atoms): 1,038 to 1,886 s each on 16 vCPUs (AMD EPYC, Intel Xeon).", "r²SCAN relaxation of the perfect cell in VASP, with core levels and Bader charges (160 atoms): 545 s on 16 vCPUs (AMD EPYC).", "r²SCAN single point in VASP, and its Bader charges in critic2, 3 runs (160 atoms): 461 to 965 s each on 16 vCPUs (AMD EPYC, Intel Xeon).", "r²SCAN single points without a core hole and with each, in VASP, from a semilocal warm-up, 4 runs (160 atoms): 1,130 to 2,769 s each on 16 vCPUs (AMD EPYC).", "HSE06 single point without a core hole, in VASP, from a semilocal warm-up, 3 runs (160 atoms): 1,614 to 2,959 s each on 16 vCPUs (AMD EPYC, Intel Xeon).", "HSE06 single point with a core hole, in VASP, from a semilocal warm-up, 7 runs (160 atoms): 1,408 to 2,764 s each on 16 vCPUs (AMD EPYC, Intel Xeon).", "PBEsol single points without a core hole and with each, in VASP, from a semilocal warm-up, 4 runs (160 atoms): 446 to 1,126 s each on 16 vCPUs (AMD EPYC, Intel Xeon).", "PBEsol single point without a core hole, in VASP, from a semilocal warm-up (160 atoms): 215 s on 16 vCPUs (AMD EPYC)."]}